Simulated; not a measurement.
{"formula": "Ga2Se3", "space_group": "Cc", "property": "relaxed structure and ground state", "method": {"name": "PBE", "program": "VASP 6.6.1", "in_general": "The crystal is relaxed with density functional theory in VASP, a plane-wave PAW code, using PBE, a GGA functional, with spin. DFT starts from a learned potential's guess (PET-MAD or PET-OMat) where that lies near the starting structure, and from the starting structure too where the guess goes far. A few collinear magnetic orders are tried wherever a moment survives, and the relaxation keeps the starting symmetry unless such an order lowers it. All this is at 0 K, for perfectly ordered crystals, without zero-point energy, spin–orbit coupling, a Hubbard U or long-range dispersion forces. VASP gives the energies, forces and stresses, and our own optimiser moves the atoms and the cell, with the stress corrected for the finite cutoff."}, "values": {"volume_Å3_per_atom": 26.24, "density_g_per_cm3": 4.76, "formation_energy_eV_per_atom": -0.584, "band_gap_eV": 1.02, "least_direct_gap_eV": 1.02, "magnetic_order": "none"}, "structure": {"cell": {"a": 6.811, "b": 12.007, "c": 6.768, "beta": 108.51}, "sites": [["Ga", "4a", 0, 0.0853, 0], ["Ga", "4a", 0.0332, 0.2508, 0.5042], ["Se", "4a", 0.1342, 0.4135, 0.3614], ["Se", "4a", 0.1455, 0.2572, 0.8913], ["Se", "4a", 0.1632, 0.0777, 0.3854]], "relaxed_in": "PBE", "starting_structure": "a measured one from the Crystallography Open Database", "before_relaxation": {"space_group": "Cc", "cell": {"a": 6.66, "b": 11.65, "c": 6.66, "beta": 108.12}, "sites": [["Ga", "4a", 0, 0.0798, 0], ["Ga", "4a", 0.0301, 0.2568, 0.5033], ["Se", "4a", 0.1312, 0.4207, 0.3632], ["Se", "4a", 0.1411, 0.2572, 0.8927], ["Se", "4a", 0.1678, 0.0818, 0.3884]]}}, "measured": ["Measured at an unlisted temperature: a = 6.660 Å, b = 11.650 Å, c = 6.660 Å and β = 108.12° (Acta Crystallographica C 39, 968, 1983; COD 2020137). The relaxed volume is 6.9% larger. In the measured cell, the relaxed fractional coordinates put every atom within 0.09 Å of its measured place."], "notes_on_the_results": {"notes": ["Relaxed Ga₂Se₃: space group Cc, 10 atoms in the primitive cell, 26.24 Å³ per atom, 4.76 g/cm³", "Neighbours: Ga1 has 4 Se (1 at 2.37, 2 at 2.49 and 1 at 2.50 Å) [GaSe₄ tetrahedron, angles 102 to 119°]. Ga2 has 4 Se (1 at 2.38, 2 at 2.49 and 1 at 2.51 Å) [GaSe₄ tetrahedron, angles 105 to 112°]. Se1 has 2 Ga at 2.37 and 2.38 Å (104° apart). Se2 has 3 Ga (1 at 2.49, 1 at 2.50 and 1 at 2.51 Å). Se3 has 3 Ga at 2.49 Å. The shortest Ga–Ga distance is 3.75 Å.", "Formation energy: −0.584 eV per atom, from α-Ga (space group Cmce) and trigonal Se (space group P3_121).", "Magnetism: no moments survive from a start with parallel spins.", "Band gap (PBE): 1.02 eV, direct, at Γ."]}, "run_times": {"this_calculation": ["VASP, PBE single point, 2 runs (10 atoms): 37 s (3×3×3 k-mesh, spin-polarised, light settings) and 72 s (100 k-points) on 16 vCPUs (Intel Xeon).", "The learned potential PET-OMat, finite-difference Hessian to precondition DFT's relaxation (10 atoms): 8 s on 4 vCPUs (AMD EPYC).", "VASP, PBE relaxation (10 atoms, 3×3×3 k-mesh, 4 steps): 79 s on 16 vCPUs (AMD EPYC).", "VASP, PBE single point with band energies (10 atoms, 36 k-points, bands at 73 k-points): 75 s on 16 vCPUs (AMD EPYC).", "Together these used 71 vCPU-minutes."]}}